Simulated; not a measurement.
{"formula": "SrCaCu(PO4)2", "space_group": "P-1", "property": "refractive index and optical absorption", "method": {"name": "r²SCAN by independent particles, moved to HSE06's gap, without excitons, local fields, phonons or spin–orbit coupling", "program": "dft", "known_error": "We have no test on magnets, and in our tests on 54 other crystals with direct gaps over 1.2 eV, it missed the refractive index measured below the gap by 3% on average."}, "notes": ["The onsets share the error of HSE06's gap. In our tests on nine magnetic oxides of copper, HSE06's gap was always wider than the measured one, by 1.4 eV on average.", "The remaining notes are on the crystal's structure and ground state.", "r²SCAN can choose the wrong magnetic order, or give one to a crystal that really has none."], "caution": "Some of these results are doubtful; see the notes after them.", "structure": {"cell": {"a": 5.838, "b": 6.773, "c": 9.135, "alpha": 108.15, "beta": 103.42, "gamma": 98.05}, "sites": [["Sr", "2i", 0.2081, 0.193, 0.4263], ["Ca", "2i", 0.5209, 0.4195, 0.1681], ["Cu", "2i", 0.1482, 0.8427, 0.0405], ["P", "2i", 0.121, 0.585, 0.27], ["P", "2i", 0.3497, 0.0314, 0.7932], ["O", "2i", 0.0988, 0.4023, 0.1089], ["O", "2i", 0.0906, 0.4563, 0.6632], ["O", "2i", 0.1554, 0.9272, 0.8547], ["O", "2i", 0.1332, 0.7964, 0.2387], ["O", "2i", 0.2367, 0.9954, 0.6175], ["O", "2i", 0.3632, 0.5816, 0.3819], ["O", "2i", 0.4328, 0.082, 0.1865], ["O", "2i", 0.4538, 0.2689, 0.8979]], "relaxed_in": "r²SCAN", "starting_structure": "a calculated one from the Materials Project"}, "values": {"refractive_index_at_long_wavelengths": 1.68, "electronic_permittivity": 2.81, "refractive_index_at_589_nm": 1.7, "refractive_index_at_589_nm_by_polarisation": {"at 40° from b": 1.65, "at 45° from a": 1.71, "at 13° from c": 1.73}, "birefringence_at_long_wavelengths": 0.067, "birefringence_at_589_nm": 0.077, "abbe_number": 49, "onset_of_direct_absorption_at_1_per_μm_eV": 4.22, "onset_above_band_gap_eV": 0.0, "onset_of_direct_absorption_at_10_per_μm_eV": 4.89, "direct_absorption_at_589_nm_per_μm": 0, "efficiency_of_an_ideal_solar_cell_0.5_μm_thick_by_direct_absorption_percent": 0.0}, "ground_state": {"method": "r²SCAN", "program": "dft", "energy_above_hull_meV_per_atom": 23, "magnetic_order": "antiferromagnetic"}, "notes_on_the_results": {"notes": ["Every transition is moved up by 2.28 eV, which makes the least direct gap 4.22 eV, as in HSE06. That is also its band gap.", "The transition across r²SCAN's least direct gap is forbidden or nearly so: its Kane energy 2|p|²/m is under 0.01 eV. No transition at that point up to 3.0 eV higher has a mean Kane energy of 1 eV.", "The polarisations' onsets lie close together: their spread, from where one reaches 1 per μm to where all do, is 0.03 eV.", "Up to 11 eV, the mean ε₂, smoothed by 0.1 eV, has peaks of 0.81 at 5.1 eV and 0.65 at 6.1 eV.", "The shift exceeds the gap that it corrects, so the strength of the absorption near the edge is uncertain. Where that absorption is strong, the index is uncertain too, even at long wavelengths. In a magnet one shift for all transitions is crude, and those within an ion's own shell, which colour many such crystals, are missing.", "The remaining notes are on the crystal's structure and ground state.", "Without a U, the gap in r²SCAN of a compound with moments on an open d shell can be several times too narrow."]}, "run_times": {"this_property": ["HSE06 single point with band energies (52 atoms, 16 k-points, bands at 4 k-points, spin-polarised): 3.4 min on 32 vCPUs (AMD EPYC).", "r²SCAN single point with independent-particle optics, 2 runs (52 atoms, 72 k-points, spin-polarised): 2.2 min (1 k-point for the optics, 111 empty bands) and 46 min (184 empty bands, k·p interpolation between the k-points) on 16 vCPUs (AMD EPYC).", "Together these used 15 vCPU-hours."]}}